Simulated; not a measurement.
{"formula": "FrMnAtO6", "space_group": "P312", "property": "altermagnetism and spin splitting", "method": {"name": "r²SCAN+U (U = 1.7 eV on Mn)", "program": "dft", "known_error": "Its classing of a given order agreed with a second analysis for all 137 antiferromagnets in our tests, so it is as sure as the calculated order and structure."}, "notes": ["These values belong to the calculated collinear order, which may well not be the real one, and another order would have others.", "The values leave out spin–orbit coupling.", "The remaining notes are on the crystal's structure and ground state.", "Nearly all the compounds of At and Fr from which the hull is built are copies of like elements' compounds, so a missing competing phase is likelier than usual.", "Spin–orbit coupling, left out unless a result names it, is strong in At. In our r²SCAN tests it raised four astatides' formation energies by 0.2 eV per At atom, lowered KAtF₄'s by as much, and narrowed the astatides' gaps by up to 0.9 eV.", "In our tests on oxides, the gap in r²SCAN with a U missed measured ones by 0.5 eV on average, and was about as often too wide as too narrow.", "r²SCAN+U can choose the wrong magnetic order, or give one to a crystal that really has none."], "structure": {"cell": {"a": 5.198, "c": 7.025}, "sites": [["Fr", "1a", 0, 0, 0], ["Mn", "1d", "1/3", "2/3", 0.5], ["At", "1f", "2/3", "1/3", 0.5], ["O", "6l", 0.3756, -0.0146, 0.6572]], "relaxed_in": "r²SCAN+U (U = 1.7 eV on Mn)", "starting_structure": "a guess, made by putting other elements into another crystal's structure, with its cell estimated from like compounds, by learned potentials and a fit to DFT's volumes"}, "values": {"is_altermagnet": false, "largest_spin_moment_within_a_sphere_μB": 2.58}, "ground_state": {"method": "r²SCAN+U", "program": "dft", "energy_above_hull_meV_per_atom": 102, "magnetic_order": "antiferromagnetic"}, "notes_on_the_results": {"notes": ["In the calculated order, spins are opposed in 2/3 of the Mn–Mn pairs at 5.20 Å and in none at 7.02 Å. The real crystal's pattern can be another.", "It isn't an altermagnet, since a translation takes one spin's atoms to the other's, which makes the two spins' bands the same at every k-point. None of the orders that were searched is one."]}}